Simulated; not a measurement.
{"molecule": "Pd(O2CH)2", "what": "The cross section and rate for the ionisation of bis(formato)palladium by electrons, with its polarisability, in the gas", "formula": "C2H2O4Pd", "ligands": {"O2CH": "formato"}, "about": "Each species is calculated as one molecule in vacuum, in its lowest form found. Molecules are chosen to fill series, and some have never been made.", "series": ["The ions of M(O2CH)2, in the gas", "The ions of PdX2, in the gas"], "method": {"structure": "The lowest form found of the neutral, a singlet, from starts that the learned potential OrbMol-v2 proposed. It was relaxed in ωB97X-D3(BJ), in PySCF.", "cross_section": "The binary-encounter-Bethe (BEB) model of Kim and Rudd (Phys. Rev. A 50, 3954), a formula with no fitted constant, on the binding and kinetic energies of Hartree–Fock orbitals from PySCF 2.15.1. Those are in def2-TZVP. The level with the largest share (93%) of the orbital that ωB97X-D3(BJ)'s ion lacks is moved to ωB97M-V's vertical ionisation energy, as is any that lies above that, and the others keep Hartree–Fock's energies, which are often too deep. The rates depend strongly on those levels, so they're rougher than the peak. It's the total over all the ions that a collision gives, but leaves out excitation followed by autoionisation. Orbitals of like energies are listed together. Atoms beyond Ne have that basis uncontracted, and SBKJC core potentials, after Huo and Kim (Chem. Phys. Lett. 319, 576). Ionisation from those cores is left out.", "on_G₀W₀'s_levels": "The same sum, on ωB97X-D3(BJ)'s orbitals in that basis, with their binding energies from PySCF's G₀W₀ (density-fitted, by analytic continuation), and with no level moved. Each estimates a band of the photoelectron spectrum, without spin–orbit coupling, though beyond about 20 eV a real band often breaks up into satellites. Levels that DFT puts deeper than 40 eV only keep DFT's energies, and are marked so. A level's make-up is Löwdin's, in the free atoms' orbitals.", "dipole_and_polarisability": "ωB97M-V without its VV10 term, in PySCF, with all electrons in x2c-TZVPPall and diffuse functions. The polarisability is the electronic part alone, from the dipole in small static fields."}, "checks_against_measurements": ["On 1 measured peak cross section of a transition metal's compound, BEB on Hartree–Fock's levels is off by 0.30 Å² (2.0%), but that is too few to judge. BEB on G₀W₀'s levels is off by 9.7%.", "The rates, and the cross sections away from the peak, aren't checked.", "On 23 measured first photoelectron bands of transition metals' compounds (mostly closed shells), G₀W₀ is off by a mean of 0.25 eV (2.6%) and at most 0.7 eV, which passes the limit of 5% that was set beforehand. Their deeper levels aren't checked.", "On 16 measured polarisabilities (of hydrides, halides, three metallocenes and OsO4), ωB97M-V is off by a mean of 0.31 Å³ (3.6%), which passes the limit of 6% that was set beforehand, as do its trends. It had no case like this one, so this counts as unchecked."], "vertical_ionisation_energy_eV": {"ωB97M-V": 10.26, "PBE0-D3(BJ)": 9.97, "r²SCAN-D4": 9.7, "B2GP-PLYP-D3(BJ)": 10.1, "CCSD(T)": 10.2}, "Hartree–Fock_orbitals_[binding_eV,kinetic_eV,electrons]": [[12.5, 72.6, 4, "moved to the ionisation energy"], [13.3, 64.8, 4], [13.7, 58.7, 2], [13.8, 84.7, 2], [14.7, 67.5, 2], [15.2, 87.5, 2], [15.4, 77.0, 2], [15.8, 64.7, 2], [17.4, 47.1, 2], [18.2, 51.7, 2], [18.6, 61.9, 2], [19.1, 60.5, 2], [19.8, 55.9, 2], [20.5, 59.9, 2], [23.3, 49.1, 4], [36.7, 77.7, 4], [40.1, 68.0, 4], [71.6, 70.9, 6], [111.2, 44.9, 2], [310.3, 436.1, 4], [560.2, 794.5, 8]], "BEB_cross_section_Å²": {"12 eV": 0.251, "15 eV": 0.933, "20 eV": 3.01, "30 eV": 7.07, "50 eV": 11.2, "70 eV": 12.7, "100 eV": 13.2, "200 eV": 11.6, "500 eV": 7.38, "1000 eV": 4.63}, "its_peak": {"eV": 98, "Å²": 13.2}, "BEB_rate_coefficient_for_Maxwellian_electrons_m³_per_s": {"kT = 2 eV": {"value": 1.6e-16, "with_the_methods'_highest_and_lowest_ionisation_energies": [1.6e-16, 2.1e-16]}, "kT = 3 eV": {"value": 1.5e-15, "with_the_methods'_highest_and_lowest_ionisation_energies": [1.5e-15, 1.7e-15]}, "kT = 5 eV": {"value": 1.1e-14, "with_the_methods'_highest_and_lowest_ionisation_energies": [1.1e-14, 1.2e-14]}, "kT = 10 eV": {"value": 7e-14, "with_the_methods'_highest_and_lowest_ionisation_energies": [7e-14, 7.3e-14]}}, "on_G₀W₀'s_levels": {"G₀W₀_levels_[binding_eV,kinetic_eV,electrons,make-up]": [[10.3, 73.1, 2, "69% Pd 4d"], [10.5, 83.6, 2, "55% Pd 4d, 44% O 2p"], [10.9, 85.1, 2, "86% Pd 4d"], [11.6, 87.9, 2, "91% Pd 4d"], [11.7, 69.2, 2, "99% O 2p"], [12.1, 65.6, 2, "99% O 2p"], [12.4, 61.1, 2, "79% O 2p"], [12.8, 68.0, 2, "55% O 2p, 45% Pd 4d"], [13.2, 71.5, 2, "77% O 2p"], [13.9, 59.7, 2, "48% O 2p, 22% Pd 4d"], [15.9, 47.1, 2, "62% O 2p, 36% C 2p"], [16.2, 48.3, 2, "54% O 2p, 30% C 2p"], [16.7, 63.7, 2, "76% O 2p"], [17.3, 61.1, 4, "60% O 2p"], [17.8, 61.2, 2, "52% O 2p"], [20.8, 48.7, 2, "24% C 2p, 21% O 2p"], [21.1, 46.9, 2, "24% O 2p, 23% C 2p"], [31.0, 79.3, 4, "68% O 2s, 26% C 2p"], [34.2, 68.7, 4, "55% O 2s, 24% C 2s"], [61.8, 71.2, 4, "100% Pd 4p", "DFT's"], [62.6, 70.8, 2, "99% Pd 4p", "DFT's"], [97.4, 45.5, 2, "99% Pd 4s", "DFT's"], [283.8, 435.5, 4, "99% C 1s", "DFT's"], [524.0, 793.8, 8, "100% O 1s", "DFT's"]], "BEB_cross_section_Å²": {"12 eV": 0.301, "15 eV": 1.7, "20 eV": 4.59, "30 eV": 9.32, "50 eV": 13.9, "70 eV": 15.4, "100 eV": 15.8, "200 eV": 13.6, "500 eV": 8.54, "1000 eV": 5.33}, "its_peak": {"eV": 92, "Å²": 15.8}, "BEB_rate_coefficient_for_Maxwellian_electrons_m³_per_s": {"kT = 2 eV": 2.4e-16, "kT = 3 eV": 2.3e-15, "kT = 5 eV": 1.6e-14, "kT = 10 eV": 9.3e-14}, "agreement": "Its first level, at 10.28 eV, is within 1% of ωB97M-V's vertical ionisation energy without its spin–orbit shift. Its peak is 20% above that on Hartree–Fock's levels, and its rate at kT = 3 eV is 55% above theirs."}, "in_ωB97M-V": {"dipole_moment_D": 0.0, "mean_polarisability_Å³": 9.82}, "atoms_in_ωB97X-D3(BJ)_Å": "Pd 0.000 0.000 0.000; O 0.620 1.260 -1.487; C 1.817 1.025 -1.153; O 2.022 0.232 -0.190; H 2.652 1.496 -1.684; O -0.619 -1.259 1.487; C -1.817 -1.027 1.152; O -2.022 -0.234 0.188; H -2.652 -1.499 1.681", "run_times": ["ωB97X-D3(BJ) relaxations of a neutral species, with its vibrations, and its single points in four functionals and with spin–orbit coupling, and its ions at that structure, its Hartree–Fock orbitals and its dipole in small fields, in PySCF (9 atoms): 811 s on 8 vCPUs (AMD EPYC).", "ωB97X-D3(BJ) single points of a neutral and its cation, with the neutral's Hartree–Fock orbitals and G0W0 levels, in PySCF (9 atoms): 94 s on 4 vCPUs (AMD EPYC)."]}